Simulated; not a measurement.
{"formula": "Ni3Bi2Se2", "space_group": "R-3m", "property": "relaxed structure and formation energy", "method": {"name": "r²SCAN", "program": "dft", "known_error": "On compounds other than oxides and halides in our tests, it missed measured formation enthalpies by 0.06 eV per atom and volumes by 1.6% on average. Its competing phases and elements may have used any of our builds. Put on one zero, their energies agreed within 0.13 meV per atom in nine of ten, but about one magnetic run in fifty ended in another state."}, "notes": ["A learned potential took the relaxation's first steps, and DFT finished it. No distortion of lower symmetry was looked for, except any that an order of spins or orbitals brings, so the crystal may be unstable against one.", "The values with spin–orbit coupling rest on a further run, with no atom moved. All the others leave it out. In our tests on four compounds of Pb, formation energies lay 0.12 eV per atom below measured enthalpies on average without the coupling, and 0.03 below with it.", "The hull is built from a list of measured and predicted phases of these elements, in the same method. Most of those were relaxed by a learned potential and then loosely by DFT, which in a few left the potential's cell as it was.", "In our tests the cohesive energies of 22 transition metals missed by 0.4 eV per atom on average, and a compound carries its elements' errors in proportion.", "Without spin–orbit coupling, which lowers free atoms of Tl, Pb, Bi and Po, the cohesive energy is too high.", "The states at the Fermi level are averaged over about 0.1 eV.", "A label such as Bi1 counts that element's sites, in the structure's order.", "The formation energy is relative to ferromagnetic fcc Ni, rhombohedral Bi and trigonal Se."], "structure": {"cell": {"a": 5.815, "c": 13.631}, "sites": [["Ni", "9d", 0.5, 0, 0.5], ["Bi", "3a", 0, 0, 0], ["Bi", "3b", 0, 0, 0.5], ["Se", "6c", 0, 0, 0.2794]], "relaxed_in": "r²SCAN", "before_relaxation": {"source": "a calculated one from the Alexandria database", "space_group": "R-3m", "cell": {"a": 5.81, "c": 13.891}, "sites": [["Ni", "9d", 0.5, 0, 0.5], ["Bi", "3a", 0, 0, 0], ["Bi", "3b", 0, 0, 0.5], ["Se", "6c", 0, 0, 0.2802]]}}, "values": {"formation_energy_eV_per_atom": -0.155, "energy_above_hull_meV_per_atom": 80, "cohesive_energy_eV_per_atom": 3.52, "band_gap_eV": 0.0, "states_at_fermi_level_per_eV_per_atom": 0.44, "unenhanced_sommerfeld_coefficient_mJ_per_K2_per_mol_of_atoms": 1.03, "density_g_per_cm3": 9.39, "volume_Å3_per_atom": 19.01, "magnetic_order": "none", "formation_energy_with_spin_orbit_eV_per_atom": -0.122, "band_gap_with_spin_orbit_eV": 0.0, "states_at_fermi_level_with_spin_orbit_per_eV_per_atom": 0.54, "dimensions_of_bonding": 3, "is_polar": false, "nearest_neighbours_Å": {"Ni–Se": 2.28, "Ni–Bi": 2.82}, "neighbours": {"Ni": "2 Se at 2.28 Å (180° apart), 4 Bi (2 at 2.82 and 2 at 2.91 Å) and 4 Ni at 2.91 Å", "Bi1": "6 Ni at 2.82 Å and 6 Se at 3.44 Å [2 more Se at 3.81 Å]", "Bi2": "6 Ni at 2.91 Å and 2 Se at 3.01 Å", "Se": "3 Ni at 2.28 Å and 4 Bi (1 at 3.01 and 3 at 3.44 Å) [SeNi₃ trigonal pyramid]"}, "lowest_mixture_of_other_formulas": [{"formula": "BiNiSe", "space_group": "P2_13", "share_of_atoms": 0.857, "formation_energy_eV_per_atom": -0.248, "structure_is_from": "the Materials Project"}, {"formula": "Ni", "share_of_atoms": 0.143}], "energy_above_that_mixture_meV_per_atom": 58}, "measured": ["Measured on Bi2Ni3Se2 (Bi2Ni3S2 type (parkerite), C2/m): density 9.21 g/cm³ (single crystal, X-ray density, X-ray diffraction).", "Measured on Ni3Bi2Se2 (C2/m): volume 19.37 Å³/atom (diffraction)."], "notes_on_the_results": {"notes": ["Through its 6 Se, Bi1 shares edges with 6 Bi, and corners with 6 Bi (Bi–Se–Bi 78°). Through its 2 Se, Bi2 shares corners with 6 Bi (Bi–Se–Bi 78°). That count leaves out Ni.", "The crystal lies 80 meV per atom above another structure of this formula, a measured one (COD 1524228) in space group C2/m. That structure has a formation energy of −0.235 eV per atom and 19.5 Å³ per atom, and is listed with 14 atoms in its primitive cell. On its own mesh of k-points, that structure's gap is zero in r²SCAN.", "No lower state came from starting with parallel spins."]}, "run_times": {"relaxation_and_ground_state": ["The learned potential PET-OMat, first guess at the structure, which DFT may not use (7 atoms): 10 s on 4 vCPUs (Intel Xeon).", "r²SCAN single point, 5 runs (7 atoms): from 9 s (7×7×7 k-mesh, light settings) to 32 s (7×7×7 k-mesh, spin-polarised, light settings) on 4 vCPUs (Intel Xeon), summing to 81 s.", "r²SCAN relaxation (7 atoms, 7×7×7 k-mesh, 5 steps): 16 s on 4 vCPUs (Intel Xeon).", "r²SCAN relaxation (7 atoms, 9×9×9 k-mesh, 5 steps): 21 s on 16 vCPUs (Intel Xeon).", "r²SCAN single point with band energies (7 atoms, 7×7×7 k-mesh, bands at 189 k-points): 38 s on 4 vCPUs (Intel Xeon).", "r²SCAN single point with density of states (7 atoms, 5×5×5 k-mesh, 10×10×10 k-mesh for the density of states): 24 s on 4 vCPUs (Intel Xeon).", "r²SCAN+SOC single point with density of states (7 atoms, 5×5×5 k-mesh, 10×10×10 k-mesh for the density of states): 17 s on 16 vCPUs (Intel Xeon).", "Together these used 21 vCPU-minutes."]}}